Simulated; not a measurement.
{"formula": "Eu3VO5(OH)3", "space_group": "P2_1/m", "property": "relaxed structure and formation energy", "method": {"name": "r²SCAN", "program": "dft", "known_error": "On oxides and halides in our tests, it missed measured formation enthalpies by 0.07 eV per atom and volumes by 1% on average. Its competing phases and elements may have used any of our builds. Put on one zero, their energies agreed within 0.13 meV per atom in nine of ten, but about one magnetic run in fifty ended in another state."}, "notes": ["A learned potential took the relaxation's first steps, and DFT finished it. No distortion of lower symmetry was looked for, except any that an order of spins or orbitals brings, so the crystal may be unstable against one.", "The hull is built from a list of measured and predicted phases of these elements, in the same method. Most of those were relaxed by a learned potential and then loosely by DFT, which in a few left the potential's cell as it was.", "In our tests the cohesive energies of 22 transition metals missed by 0.4 eV per atom on average, and a compound carries its elements' errors in proportion.", "The states at the Fermi level are averaged over about 0.1 eV.", "The formation energy leaves out zero-point energy, which matters with so much hydrogen.", "A label such as Eu1 counts that element's sites, in the structure's order.", "Our list of phases has no other structure of this formula, so none was compared.", "r²SCAN can make the volume of a compound of divalent Eu 5% too small. It also binds trivalent Eu too weakly, by about 0.6 eV for each Eu atom beyond its usual error, in our test against measurement.", "r²SCAN can choose the wrong magnetic order in a metal."], "caution": "Some of these results are doubtful; see the notes after them.", "structure": {"cell": {"a": 5.58, "b": 10.429, "c": 6.199, "beta": 105.06}, "sites": [["Eu", "2e", 0.2307, 0.25, 0.1953], ["Eu", "4f", 0.3179, 0.0455, 0.7042], ["V", "2e", 0.8128, 0.25, 0.5185], ["O", "2e", 0.4611, 0.25, 0.9072], ["O", "2e", 0.9476, 0.25, 0.7951], ["O", "4f", 0.014, 0.6291, 0.5983], ["O", "4f", 0.2672, 0.0214, 0.0686], ["O", "4f", 0.4445, 0.6333, 0.5361], ["H", "2e", 0.6368, 0.25, 0.9174], ["H", "4f", 0.1516, 0.5403, 0.0987]], "relaxed_in": "r²SCAN", "before_relaxation": {"source": "a guess, made by putting other elements into another crystal's structure, and relaxing or resizing it with learned potentials", "space_group": "P2_1/m", "cell": {"a": 5.643, "b": 10.539, "c": 6.115, "beta": 105.05}, "sites": [["Eu", "2e", 0.2281, 0.25, 0.1934], ["Eu", "4f", 0.3152, 0.044, 0.7003], ["V", "2e", 0.8092, 0.25, 0.5182], ["O", "2e", 0.4411, 0.25, 0.8929], ["O", "2e", 0.9339, 0.25, 0.8019], ["O", "4f", 0.0171, 0.6297, 0.6001], ["O", "4f", 0.2718, 0.0232, 0.0714], ["O", "4f", 0.4451, 0.634, 0.5363], ["H", "2e", 0.6158, 0.25, 0.904], ["H", "4f", 0.1617, 0.5389, 0.1076]]}}, "values": {"formation_energy_eV_per_atom": -2.569, "energy_above_hull_meV_per_atom": 0, "cohesive_energy_eV_per_atom": 5.3, "band_gap_eV": 0.0, "states_at_fermi_level_per_eV_per_atom": 0.92, "unenhanced_sommerfeld_coefficient_mJ_per_K2_per_mol_of_atoms": 2.16, "density_g_per_cm3": 6.08, "volume_Å3_per_atom": 11.61, "magnetic_order": "ferromagnetic", "kind_of_order_is_decided_in_this_method": false, "net_moment_μB_per_formula_unit": 19.0, "dimensions_of_bonding": 3, "is_polar": false, "nearest_neighbours_Å": {"O–H": 0.96, "V–O": 1.68, "Eu–O": 2.33}, "neighbours": {"Eu1": "8 O at 2.44 to 2.57 Å", "Eu2": "7 O at 2.33 to 2.50 Å [1 more O at 3.12 Å]", "V": "5 O (1 at 1.68 and 4 at 1.85 Å) [VO₅ square pyramid]", "O1 and O4": "1 H at 0.96 to 0.97 Å and 3 Eu at 2.36 to 2.53 Å", "O2": "1 V at 1.68 Å and 1 Eu at 2.57 Å", "O3 and O5": "1 V at 1.85 Å and 3 Eu at 2.33 to 2.46 Å", "H1": "1 O at 0.97 Å, facing 1 O at 2.07 Å (O–H···O 156°)", "H2": "1 O at 0.96 Å, facing 1 O at 2.31 Å (O–H···O 120°)"}, "shortest_distances_of_other_pairs_Å": {"Eu–V": 3.34, "Eu–Eu": 3.73}, "lowest_mixture_of_other_formulas": [{"formula": "Eu2VO5", "space_group": "C2/c", "share_of_atoms": 0.533, "formation_energy_eV_per_atom": -3.15, "structure_is_by_analogy": true}, {"formula": "Eu(OH)3", "space_group": "P6_3/m", "share_of_atoms": 0.467, "formation_energy_eV_per_atom": -1.83, "structure_is_from": "the Materials Project"}], "energy_above_that_mixture_meV_per_atom": -35}, "notes_on_the_results": {"notes": ["Through its 8 O, Eu1 shares edges with 6 Eu and 2 V, and corners with 2 Eu and 1 V. Through its 7 O, Eu2 shares edges with 6 Eu and 1 V, and corners with 2 Eu and 2 V. Through its 5 O, V shares edges with 4 Eu, and corners with 5 Eu.", "The formation energy is relative to distorted bcc Eu (antiferromagnetic in r²SCAN), bcc V, O₂ molecules and H₂ molecules.", "Its Eu has a moment of about 6 μB, which marks it as trivalent, or nearly so. The real trivalent ion has no moment in its ground state, since its orbital moment, which is left out here, cancels its spin. r²SCAN also puts its one empty majority-spin 4f level at or just above the Fermi level, which closes any real gap or makes it far too narrow.", "The magnetic order is undecided, since the lowest states are too close to rank with confidence.", "Any gap is under 0.05 eV. Its Fermi level lies less than 0.1 eV above a gap of about 0.4 eV, with 2 electrons between them for every 30 atoms, and about 0.1 eV below a gap of about 0.8 eV, with 4 holes between them for every 30 atoms. r²SCAN puts europium's filled 4f states too high, which often closes a gap, and then makes its magnetic order unreliable. In that functional the crystal's electrons nearly fill whole bands, so the real one may well be a semiconductor."]}, "run_times": {"relaxation_and_ground_state": ["The learned potential PET-OMat, first guess at the structure, which DFT may not use (30 atoms): 13 s on 4 vCPUs (AMD EPYC).", "r²SCAN single point, 33 runs (spin-polarised): from 9 s (30 atoms, 32 k-points) to 2.9 min (60 atoms, 144 k-points) on 16 vCPUs, summing to 24 min.", "r²SCAN relaxation (30 atoms, 126 k-points, spin-polarised, 8 steps): 75 s on 16 vCPUs (Intel Xeon).", "r²SCAN single point with band energies, 2 runs (30 atoms, 288 k-points, spin-polarised): 1.8 min (bands at 42 k-points) and 2.3 min (bands at 205 k-points) on 16 vCPUs (Intel Xeon).", "Together these used 7.9 vCPU-hours."]}}